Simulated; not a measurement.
{"formula": "Cs2Se5", "space_group": "P2_12_12_1", "property": "band gap under pressure", "method": {"name": "r²SCAN+rVV10, from cells of slightly less and more volume with the shape and atoms relaxed, at 0 K", "program": "dft", "known_error": "In our tests of r²SCAN on nine mostly stiff crystals without moments, the gap's dE/d ln V was on average 1.0 eV from the measured one and its dE/dP 7 meV per GPa, though a soft crystal's error per GPa can be many times that."}, "notes": ["The remaining notes are on the crystal's structure and ground state.", "The gap in r²SCAN+rVV10 is typically 20 to 30% too narrow, by our tests."], "caution": "Some of these results are doubtful; see the notes after them.", "values": {"gap_slope_with_pressure_meV_per_GPa": -51.4, "gap_slope_with_log_volume_eV": 0.72, "least_direct_gap_slope_with_log_volume_eV": 0.72, "hydrostatic_bulk_modulus_GPa": 13.9}, "structure": {"cell": {"a": 7.037, "b": 7.422, "c": 18.608}, "sites": [["Cs", "4a", 0.0832, 0.252, 0.1591], ["Cs", "4a", 0.1132, 0.4178, 0.5135], ["Se", "4a", 0.0416, 0.6232, 0.7994], ["Se", "4a", 0.0661, 0.7553, 0.1605], ["Se", "4a", 0.0727, 0.3695, 0.8764], ["Se", "4a", 0.0981, 0.9229, 0.5183], ["Se", "4a", 0.2519, 0.8463, 0.8473]], "relaxed_in": "r²SCAN+rVV10", "starting_structure": "a calculated one from the Materials Project"}, "ground_state": {"method": "r²SCAN+rVV10", "program": "dft", "energy_above_hull_meV_per_atom": 0, "band_gap_eV": 1.11, "magnetic_order": "none"}, "notes_on_the_results": {"notes": ["With 2% less and more volume (steps of 0.02 in ln V), and the shape and atoms relaxed, the pressure changes by +0.30 and −0.26 GPa, which is a bulk modulus of 13.9 GPa. Each 1% of volume changes a by 0.35%, b by 0.28% and c by 0.37%.", "The r²SCAN+rVV10 gap changes by −13 meV when squeezed and by +15 meV when stretched, so dE/d ln V is 0.72 eV and dE/dP is −51.4 meV per GPa.", "The gap stays direct, so the least direct gap has nearly the same slope.", "A slope of under 1 eV in the volume is within the method's error, so even its sign is unsure."]}, "run_times": {"this_property": ["r²SCAN+rVV10 relaxation in a fixed cell, 6 runs (28 atoms, 48 k-points): from 43 s (1 step) to 3.6 min (7 steps) on 16 vCPUs (Intel Xeon), summing to 11 min.", "r²SCAN+rVV10 single point with band energies, 3 runs (28 atoms, 12 k-points): from 22 s to 65 s (both of those: bands at 32 k-points) on 16 vCPUs, summing to 2.3 min.", "Together these used 3.4 vCPU-hours."]}}